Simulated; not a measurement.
{"formula": "Na2(IO3)(OH)", "space_group": "Pmn2_1", "property": "spin–orbit splittings at the band edges", "method": {"name": "r²SCAN with spin–orbit coupling", "program": "dft", "known_error": "In our tests on 11 semiconductors with no atom heavier than tellurium, r²SCAN's split-off energies were typically 5% under the measured ones (in Carrier and Wei, arXiv:cond-mat/0403409), while its gaps are usually too narrow, and its spin splittings have had only one test against measurement (Sakano et al., arXiv:1205.3005)."}, "notes": ["The bands, and so the gap, were made self-consistent with spin–orbit coupling, with no atom moved.", "Coordinates of k are in the reciprocal axes of the conventional cell.", "The remaining notes are on the crystal's structure and ground state.", "The gap in r²SCAN is typically 20 to 30% too narrow, by our tests.", "With spin–orbit coupling a gap in r²SCAN is usually too narrow, so it needn't be nearer the real one than the gap without."], "structure": {"cell": {"a": 6.795, "b": 5.529, "c": 5.671}, "sites": [["Na", "4b", 0.2288, 0.0165, 0], ["H", "2a", 0, 0.7166, 0.1778], ["I", "2a", 0, 0.5088, 0.606], ["O", "2a", 0, 0.2081, 0.7441], ["O", "2a", 0, 0.8575, 0.2783], ["O", "4b", 0.2017, 0.656, 0.7602]], "relaxed_in": "r²SCAN", "starting_structure": "a calculated one from the Alexandria database"}, "values": {"r²SCAN_gap_without_the_coupling_eV": 4.09, "r²SCAN_gap_with_the_coupling_eV": 3.92, "valence_top_at": "near k = (0.21, 0.5, 0)", "conduction_bottom_at": "near k = (0.5, 0.5, 0.46)", "valence_spin_splitting_meV": 18, "conduction_spin_splitting_meV": 20, "conduction_spin_splitting_coefficient_α_eV_Å": 0.22}, "ground_state": {"method": "r²SCAN", "program": "dft", "energy_above_hull_meV_per_atom": 40, "magnetic_order": "none"}, "notes_on_the_results": {"notes": ["Without the coupling, neither edge is a threefold level that lies clear of the other bands, so no split-off energy is given.", "Spins at the valence edge: the band's two branches lie 18 meV apart. The edge lies 0.193 Å⁻¹ from the zone-boundary point k = (0, 0.5, 0), where time reversal makes them meet, and 13 meV higher than the band there. The mean of the two branches is higher at the edge too, and without the coupling the edge already lies 0.15 Å⁻¹ from that point. So it has been moved by something besides the splitting, and no linear coefficient describes it. Close to that point the band's branches part by 2αk, with α of 0.05 eV Å along [1 0 0], under 0.05 along [0 1 0], and next to nothing at right angles to both, which doesn't count as the edge's.", "Spins at the conduction edge: the band's two branches lie 20 meV apart. The edge lies 0.046 Å⁻¹ from the zone-boundary point k = (0.5, 0.5, 0.5), where time reversal makes them meet, and 3.7 meV lower than the band there. Near that point they part by 2αk, with a linear coefficient α of 0.22 eV Å along [0 0 1] and next to nothing across it. The two branches carry next to no spin."]}, "run_times": {"this_property": ["r²SCAN+SOC single point with band energies (16 atoms, 48 k-points, with a search for the band edges over many further k-points): 30 s on 16 vCPUs (Intel Xeon)."]}}